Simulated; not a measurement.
{"formula": "K2CrH2F8", "space_group": "P2_1/c", "property": "orbital make-up of the electronic states", "method": {"name": "r²SCAN+U (U = 1 eV on Cr), with Löwdin's projections of the states", "program": "our DFT code", "known_error": "In our tests on eleven compounds of Cr to Ni, VASP's U, which acts on other orbitals than our DFT code's, gave the d states 1 to 9 points more of the valence edge, in one made the lowest empty state another band's, and moved the d states' centre up by up to 0.4 eV and the anion's p down by up to 0.6 in the five where those were compared, while another choice of orbitals often changes a share by 10 to 60% of itself."}, "notes": ["Our DFT code projects the states on free atoms' orbitals, made orthogonal by Löwdin's method, and our own script averages over energy, so counts and shares are approximate.", "A shell's centre is the mean energy of the middle 80% of its filled states, over all its element's atoms, and its marks are the means around their 10% and 90% points. Its count includes its share of the bonds, so a formally empty shell has one too.", "What a shell has below the lowest energy that is counted, as in the 2s bands of N, O and F, is left out, so its count can be short.", "Energies are from the valence-band top, and states are counted down to −12 eV, or −17 for K 3p. A shell may have gaps between its marks, so its centre is a mean and needn't be a level. Weight in a distant band can pull a mark far out, and the centre too.", "The U lowers the filled states of the shell that it acts on and raises the empty ones, so these figures depend on its size.", "The shares of the highest filled and the lowest empty state are means over any states that are degenerate with them. Those within 0.3 eV can differ, since a flatter band nearby can outweigh that state.", "The rest of the states lies in shells that aren't named, such as most elements' outer s, or in no orbital, as between the atoms. Most metals' empty p shells aren't projected on, so their neighbours' counts and shares take in part of that weight.", "The remaining notes are on the crystal's structure and ground state.", "In our tests on five chlorides and bromides, the gap in r²SCAN with a U was up to 1.5 eV too narrow. We have tested no fluoride, whose gap may be several eV too narrow.", "r²SCAN+U can choose the wrong magnetic order, or give one to a crystal that really has none."], "caution": "The crystal's structure or ground state is in some doubt; see the notes after the results.", "structure": {"cell": {"a": 5.223, "b": 7.996, "c": 8.448, "beta": 92.1}, "sites": [["K", "4e", 0.4249, 0.1864, 0.7094], ["Cr", "2a", 0, 0, 0], ["H", "4e", 0.1351, 0.6684, 0.0538], ["F", "4e", 0.0916, 0.2258, 0.9632], ["F", "4e", 0.1726, 0.005, 0.1888], ["F", "4e", 0.2973, 0.6087, 0.0623], ["F", "4e", 0.2848, 0.5675, 0.4059]], "relaxed_in": "r²SCAN+U (U = 1 eV on Cr)", "starting_structure": "a calculated one from the Materials Project"}, "values": {"filled_shells": {"K 3p": {"electrons_per_atom": 6.0, "centre_eV": -10.2, "lower_mark_eV": -10.2, "upper_mark_eV": -10.2}, "Cr 3d": {"electrons_per_atom": 3.7, "centre_eV": -3.14, "lower_mark_eV": -4.8, "upper_mark_eV": -0.1}, "H 1s": {"electrons_per_atom": 0.3, "centre_eV": -6.48, "lower_mark_eV": -6.6, "upper_mark_eV": -5.9}, "F 2p": {"electrons_per_atom": 5.6, "centre_eV": -2.9, "lower_mark_eV": -5.1, "upper_mark_eV": -1.8}}, "shares_within_0.3_eV_of_the_valence_band_top_percent": {"Cr 3d": 55, "F 2p": 41, "the rest": 4}, "shares_within_0.3_eV_of_the_conduction_band_bottom_percent": {"Cr 3d": 68, "F 2p": 28, "the rest": 5}, "shares_of_the_highest_filled_state_percent": {"Cr 3d": 55, "F 2p": 42, "the rest": 3}, "shares_of_the_lowest_empty_state_percent": {"Cr 3d": 68, "F 2p": 27, "the rest": 5}, "other_spins_edge_below_the_valence_band_top_eV": 1.53, "other_spins_edge_above_the_conduction_band_bottom_eV": 1.46, "top_and_bottom_have_opposite_spins": false}, "ground_state": {"method": "r²SCAN+U", "program": "our DFT code", "energy_above_hull_meV_per_atom": 0, "magnetic_order": "ferromagnetic", "kind_of_order_is_decided_in_this_method": false}, "notes_on_the_results": {"notes": ["The highest energy at which K 3p holds most of the states is −10.10 eV, and the next band begins 3.35 eV above that.", "The remaining notes are on the crystal's structure and ground state.", "The magnetic order is undecided, since the lowest states are too close to rank with confidence.", "The electrons with a U may settle in several states, and this is the lowest that a search found in this cell."]}, "run_times": {"this_property": ["Our DFT code, r²SCAN+U single point with density of states (26 atoms, 60 k-points, 539-point k-mesh for the density of states, spin-polarised): 90 s on 16 vCPUs (AMD EPYC)."]}}